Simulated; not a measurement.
{"formula": "SrScGa2Al2", "space_group": "P-3m1", "property": "relaxed structure and formation energy", "method": {"name": "r²SCAN", "program": "dft", "known_error": "On alloys and other crystals with few anions or none in our tests, it missed measured formation enthalpies by 0.05 eV per atom and volumes by 1.5% on average. Its competing phases and elements may have used any of our builds. Put on one zero, their energies agreed within 0.13 meV per atom in nine of ten, but about one magnetic run in fifty ended in another state."}, "notes": ["A learned potential took the relaxation's first steps, and DFT finished it. No distortion of lower symmetry was looked for, except any that an order of spins or orbitals brings, so the crystal may be unstable against one.", "The hull is built from a list of measured and predicted phases of these elements, in the same method. Most of those were relaxed by a learned potential and then loosely by DFT, which in a few left the potential's cell as it was.", "In our tests the cohesive energies of 22 transition metals missed by 0.4 eV per atom on average, and a compound carries its elements' errors in proportion.", "The states at the Fermi level are averaged over about 0.1 eV.", "Our list of phases has no other structure of this formula, so none was compared."], "structure": {"cell": {"a": 4.379, "c": 7.879}, "sites": [["Sr", "1a", 0, 0, 0], ["Sc", "1b", 0, 0, 0.5], ["Ga", "2d", "1/3", "2/3", 0.2921], ["Al", "2d", "1/3", "2/3", 0.6978]], "relaxed_in": "r²SCAN", "before_relaxation": {"source": "a calculated one from the Alexandria database", "space_group": "P-3m1", "cell": {"a": 4.381, "c": 8.025}, "sites": [["Sr", "1a", 0, 0, 0], ["Sc", "1b", 0, 0, 0.5], ["Ga", "2d", "1/3", "2/3", 0.293], ["Al", "2d", "1/3", "2/3", 0.7046]]}}, "values": {"formation_energy_eV_per_atom": -0.465, "energy_above_hull_meV_per_atom": 101, "cohesive_energy_eV_per_atom": 3.58, "band_gap_eV": 0.0, "states_at_fermi_level_per_eV_per_atom": 0.52, "unenhanced_sommerfeld_coefficient_mJ_per_K2_per_mol_of_atoms": 1.22, "density_g_per_cm3": 4.14, "volume_Å3_per_atom": 21.81, "magnetic_order": "none", "dimensions_of_bonding": 3, "is_polar": false, "nearest_neighbours_Å": {"Ga–Al": 2.53, "Sc–Al": 2.97, "Sr–Ga": 3.42}, "neighbours": {"Sr": "6 Ga at 3.42 Å and 6 Al at 3.47 Å", "Sc": "6 Al at 2.97 Å and 6 Ga at 3.01 Å", "Ga": "4 Al (3 at 2.53 and 1 at 3.20 Å), 3 Sc at 3.01 Å and 3 Sr at 3.42 Å", "Al": "4 Ga (3 at 2.53 and 1 at 3.20 Å), 3 Sc at 2.97 Å and 3 Sr at 3.47 Å"}, "shortest_distances_of_other_pairs_Å": {"Sr–Sc": 3.94}, "lowest_mixture_of_other_formulas": [{"formula": "ScAl2", "space_group": "Fd-3m", "share_of_atoms": 0.5, "formation_energy_eV_per_atom": -0.53, "structure_is_from": "the Materials Project"}, {"formula": "SrGa2", "space_group": "P6/mmm", "share_of_atoms": 0.5, "formation_energy_eV_per_atom": -0.602, "structure_is_from": "the Materials Project"}], "energy_above_that_mixture_meV_per_atom": 101}, "notes_on_the_results": {"notes": ["The formation energy is relative to fcc Sr (ferromagnetic in r²SCAN, unlike the real metal; the moments lower that metal by about 8 meV per Sr atom), hcp Sc (ferromagnetic in r²SCAN, unlike the real metal; the moments lower that metal by about 40 meV per Sc atom), α-Ga and fcc Al.", "No lower state came from starting with parallel or opposed spins. The first, coarse run had moments, which died in the relaxation."]}, "run_times": {"relaxation_and_ground_state": ["The learned potential PET-MAD, first guess at the structure, which DFT may not use (6 atoms): 14 s on 4 vCPUs (Intel Xeon).", "r²SCAN single point, 6 runs: from 4 s (6 atoms, 288 k-points, light settings) to 16 s (12 atoms, 144 k-points, spin-polarised, light settings) on 4 vCPUs (AMD EPYC), summing to 46 s.", "r²SCAN single point, 2 runs (12 atoms, 144 k-points, spin-polarised, light settings): 10 to 16 s each on 16 vCPUs (AMD EPYC).", "r²SCAN relaxation, 3 runs (6 atoms): from 13 s (882 k-points, 6 steps) to 16 s (375 k-points, spin-polarised, 11 steps) on 16 vCPUs (AMD EPYC), summing to 45 s.", "r²SCAN single point with band energies (6 atoms, 405 k-points, bands at 202 k-points): 10 s on 4 vCPUs (AMD EPYC).", "Together these used 24 vCPU-minutes."]}}